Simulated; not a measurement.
{"case": "Er in place of Co at the interface of CoSi₂(001) on Si(001), sevenfold", "method": "The results below are calculated by density functional theory, and not measured. Each follows the name of its functional. The learned potential PET-MAD relaxed 121 starting structures. From its lowest, undistorted sites and displacements of the best, r²SCAN in our DFT code (PAW, 500 eV, Gaussian smearing of 0.1 eV) relaxed 15 to 0.02 eV/Å on a shifted 3×3 k-mesh, and gave the listed sites' values on 6×6. The slab has a dipole correction. Its two ends are held, at the distance that PET-MAD's relaxation or else the clean cell gave, unless r²SCAN's stress across it was over 0.3 GPa and so reset that. HSE06, also in our DFT code, ran on the whole cell at r²SCAN's structures. Its value is its difference from r²SCAN on 2×2, added to r²SCAN's. Band edges are the bulk crystal's in the same functional, placed in the cell by the potential at its atoms. For the lower density, only each region's lowest site, and any undistorted rival of a distorted one, were relaxed again by r²SCAN in a wider cell, with spin where they had it and values on 3×3. The meshes leave a change of under about 0.03 eV between the densities unresolved. Er is trivalent, with its 4f shell in the core, and PET-MAD was given Y in its place. A site has spin only where a moment is given. Nothing has spin–orbit coupling.", "check_against_measurements": "This method failed its check against measurements: r²SCAN missed 14 segregation and partition energies at silicides and germanides by 0.46 eV (root mean square), against 0.28 eV for guessing zero, though nearly all of those rest on one study each and about half weren't at equilibrium. Its shifts at the lowest site missed 22 measured changes in the effective barrier, mostly at unknown densities of dopant, by 0.26 eV, against 0.29 eV for guessing no change, and had the right sign for only 11 of the 15 that were 0.1 eV or more. No measurement tested the segregation energy from the semiconductor's interior, which site is lowest, the barriers themselves, or any value in HSE06 or at the lower density.", "numerical_checks": "In 24 cases at contacts, r²SCAN single points in VASP came within 0.08 eV of our DFT code's for one segregation energy each and any shift, and a finer k-mesh moved those by up to 0.04 eV. A longer search found no lower site for that energy but for a form of Se in Si that only a dense sheet can take. A slab thinner by a fifth moved four dopants' energies at one contact by up to 0.07 eV from the semiconductor's interior and 0.13 eV from the metal's.", "limits": "This is one ordered interface at 0 K, with one dopant atom in each cell. It has no steps, dislocations, vacancies, clusters or second phases, which can dominate a real sample, and nothing tests whether so much of the dopant would dissolve.", "interface": "Calculated figures here are r²SCAN's, unless another method is named. CoSi₂ (fluorite type, space group Fm-3m, with a = 5.32 Å before straining) is laid with its (001) face on Si(001), and its [1 0 0] direction along the semiconductor's [1 0 0]. The semiconductor has r²SCAN's own lattice, and the contact is strained to fit it, by +2.4% both along that direction and across it. That leaves it under a mean tension of 3.8 GPa, which a relaxed film lacks. That stress lowers a dopant's energy inside the contact by about 0.12 eV for each 5 Å³ that it adds, and does the opposite for one that shrinks the crystal. The Si ends in a plane of 4 Si, with 2 bonds between those atoms. The next plane has 4 Co, and the one over it 8 Si. The bonds from the semiconductor to the contact, up to 1.2 times the sum of the covalent radii, are 12 Si–Co of 2.31 to 2.33 Å and 4 Si–Si of 2.48 Å. Each Co atom at the interface has seven Si neighbours. The slab has 30 Å of the semiconductor under 14 Å of the contact. The contact's far face is held on the strained crystal's sites, and is bare. Hydrogen closes every bond of the semiconductor's far face. The learned potential PET-MAD searched over where each crystal ends and how the two lie, with single atoms of Co and Si added or removed, and r²SCAN relaxed 10 of its lowest structures. This one was picked for its whole plane of sevenfold Co, and lay about 0.1 J/m² over the lowest. Short anneals with that potential then found no lower arrangement of the same atoms. The search may have missed a lower structure, and kept only abrupt ones, so any mixing or further reaction of the two crystals is left out. The structure wasn't compared with a measured one.", "definitions": "The segregation energy is that of the cell with Er on the lowest site found at the interface, less that with it on the lowest found in one side's interior, both in place of Co. It is negative where the dopant prefers the interface, which reaches from about 3.8 Å under the boundary to 3.8 Å over it. The boundary is the height at which Si, below, meets CoSi₂. The energies in sites count from that lowest site at the interface. Every cell is neutral and has one dopant, so in an interior too the dopants form a sheet. Its carriers can pass to the other side, 1 to 2 nm away, so that reference isn't a bulk crystal's at a set Fermi level. The shift is the doped cell's barrier for electrons less the clean cell's, from the electrostatic potential at the deep atoms of each side, so that it includes any band bending in the first 1 to 2 nm. The barrier for holes changes by as much the other way. A barrier lies between the Fermi level and a band edge of bulk Si, and is negative where the Fermi level is in that band. Er was also tried in place of Si or as an interstitial, with DFT only where the potential put that near the lowest. Sites that replace different atoms are compared at the chemical potentials that the crystals Si and CoSi₂ set.", "warnings": ["HSE06 had a coarse k-mesh here, on which other contacts' shifts were up to about 0.1 eV off.", "In r²SCAN the fit leaves CoSi₂ under a mean tension of 3.8 GPa, which can move a misfitting dopant's energy there by tenths of an eV from a relaxed film's.", "Some of these results are doubtful; see the notes after them."], "dopant_density_in_1e14_per_cm2": 1.69, "segregation_energy_eV": {"from the interior of CoSi₂": {"r2SCAN": -4.29, "HSE06": -4.07}}, "electron_barrier_shift_eV": {"r2SCAN": -0.33, "HSE06": -0.46}, "lowest_site_at_the_interface": {"relaxed_in": "r2SCAN", "place": "the interface", "sort": "in place of Co", "height_over_the_boundary_A": -0.3, "neighbours": "12 Si at 2.72 to 3.41 Å and 4 Co at 2.87 to 3.31 Å", "replaces_atom": 101, "moved_off_that_site_A": 2.9}, "barriers_eV": {"r2SCAN": {"clean": {"for electrons": 0.49, "for holes": 0.28}, "doped": {"for electrons": 0.16, "for holes": 0.61}}, "HSE06": {"clean": {"for electrons": 0.68, "for holes": 0.47}, "doped": {"for electrons": 0.22, "for holes": 0.93}}}, "at_a_lower_density_in_r2SCAN": {"dopant_density_in_1e14_per_cm2": 0.84, "segregation_energy_eV": {"from the interior of CoSi₂": -4.5}, "electron_barrier_shift_eV": -0.18, "neighbours_at_the_interface": "12 Si at 2.84 to 3.39 Å and 4 Co at 2.86 to 3.29 Å"}, "over_all_sorts_of_site_in_r2SCAN": {"lowest_sort": {"at the interface": "as an interstitial", "inside Si": "as an interstitial", "inside CoSi₂": "in place of Si"}, "segregation_energy_eV": {"from the interior of Si": -4.95, "from the interior of CoSi₂": -3.9}, "electron_barrier_shift_eV": -0.28}, "sites": [{"relaxed_in": "r2SCAN", "place": "the interior of Si", "sort": "as an interstitial", "height_over_the_boundary_A": -16.8, "neighbours": "10 Si at 2.57 to 2.87 Å", "counts_as_the_interface": false, "energy_eV": {"r2SCAN": 4.73}, "raises_the_upper_ends_levels_against_the_lowers_by_eV": {"r2SCAN": 0.41}}, {"relaxed_in": "r2SCAN", "place": "the interface", "sort": "as an interstitial", "height_over_the_boundary_A": -0.4, "neighbours": "12 Si at 2.73 to 3.38 Å and 5 Co at 2.88 to 3.38 Å", "counts_as_the_interface": true, "energy_eV": {"r2SCAN": -0.23, "HSE06": -0.17}, "electron_barrier_shift_eV": {"r2SCAN": -0.28, "HSE06": -0.41}}, {"relaxed_in": "r2SCAN", "place": "the interface", "sort": "in place of Co", "height_over_the_boundary_A": -0.3, "neighbours": "12 Si at 2.72 to 3.41 Å and 4 Co at 2.87 to 3.31 Å", "replaces_atom": 101, "moved_off_that_site_A": 2.9, "counts_as_the_interface": true, "energy_eV": {"r2SCAN": 0.0, "HSE06": 0.0}, "electron_barrier_shift_eV": {"r2SCAN": -0.33, "HSE06": -0.46}}, {"relaxed_in": "r2SCAN", "place": "the first atomic layer of CoSi₂", "sort": "in place of Co", "height_over_the_boundary_A": 0.1, "neighbours": "8 Si at 2.61 to 3.29 Å and 1 Co at 2.89 Å", "replaces_atom": 101, "moved_off_that_site_A": 1.3, "largest_move_of_another_atom_A": 0.8, "counts_as_the_interface": true, "energy_eV": {"r2SCAN": 1.69}, "electron_barrier_shift_eV": {"r2SCAN": -0.3}}, {"relaxed_in": "r2SCAN", "place": "the interior of CoSi₂", "sort": "in place of Co", "height_over_the_boundary_A": 8.6, "neighbours": "8 Si at 2.62 to 2.84 Å and 5 Co at 3.40 to 3.56 Å", "replaces_atom": 131, "moved_off_that_site_A": 0.5, "largest_move_of_another_atom_A": 0.6, "counts_as_the_interface": false, "energy_eV": {"r2SCAN": 4.29, "HSE06": 4.07}}, {"relaxed_in": "r2SCAN", "place": "the interior of CoSi₂", "sort": "in place of Si", "height_over_the_boundary_A": 9.6, "neighbours": "4 Co at 2.50 to 2.51 Å and 6 Si at 2.78 to 2.84 Å", "replaces_atom": 142, "counts_as_the_interface": false, "energy_eV": {"r2SCAN": 3.68}}], "change_in_an_electrons_potential_energy": {"about": "In r²SCAN, with the dopant on that lowest site: the median over the other atoms in slices of 4 Å, against the deep atoms of Si.", "height_over_the_boundary_A": [-30, -26, -22, -18, -14, -10, -6, -2, 2, 6, 10, 14], "eV": [0.0, 0.0, 0.0, 0.0, 0.0, 0.0, -0.01, 0.02, 0.11, 0.3, 0.33, 0.33]}, "structures": {"about": "Cartesian positions in Å, both relaxed in r²SCAN. The doped one has the lowest site at the interface, and began from PET-MAD's relaxed structure. Atoms count from 1.", "cell": [[7.6993, 0.0, 0.0], [0.0, 7.6993, 0.0], [0.0, 0.0, 59.48]], "boundary_z": 38.18, "held_atoms": [1, 2, 9, 10, 17, 18, 25, 26, 33, 34, 35, 36, 37, 38, 39, 40, 146, 147, 148, 154, 155, 156, 162, 163, 164, 170, 171, 172], "clean": ["Si 1.599 5.771 7.873", "Si 1.946 7.696 9.159", "Si 3.868 3.846 10.517", "Si 3.832 5.771 11.877", "Si 5.757 1.921 13.237", "Si 5.760 3.846 14.598", "Si 7.685 7.695 15.959", "Si 7.686 1.921 17.321", "Si 1.598 1.921 7.873", "Si 1.947 3.846 9.159", "Si 3.867 7.696 10.517", "Si 3.832 1.921 11.877", "Si 5.757 5.771 13.238", "Si 5.760 7.696 14.598", "Si 7.686 3.845 15.959", "Si 7.686 5.770 17.320", "Si 5.449 5.771 7.873", "Si 5.796 7.695 9.159", "Si 0.018 3.846 10.518", "Si 7.681 5.771 11.877", "Si 1.907 1.921 13.237", "Si 1.911 3.846 14.598", "Si 3.836 7.695 15.959", "Si 3.837 1.921 17.321", "Si 5.449 1.921 7.873", "Si 5.797 3.846 9.158", "Si 0.018 7.695 10.518", "Si 7.681 1.921 11.877", "Si 1.907 5.771 13.238", "Si 1.911 7.696 14.598", "Si 3.836 3.845 15.959", "Si 3.837 5.770 17.320", "H 0.125 5.770 7.671", "H 2.165 5.771 6.500", "H 2.165 1.922 6.500", "H 0.125 1.922 7.671", "H 3.975 5.770 7.671", "H 6.015 5.771 6.500", "H 3.975 1.921 7.671", "H 6.015 1.921 6.500", "Si 1.912 5.770 18.681", "Si 1.913 7.694 20.043", "Si 3.838 3.846 21.404", "Si 3.840 5.770 22.767", "Si 5.765 1.920 24.123", "Si 5.766 3.842 25.487", "Si 7.691 7.698 26.848", "Si 7.692 1.920 28.217", "Si 1.918 5.770 29.559", "Si 1.920 7.683 30.931", "Si 3.845 3.857 32.292", "Si 1.912 1.920 18.682", "Si 1.913 3.846 20.042", "Si 3.838 7.694 21.404", "Si 3.840 1.920 22.763", "Si 5.765 5.770 24.129", "Si 5.766 7.697 25.487", "Si 7.691 3.841 26.848", "Si 7.692 5.770 28.201", "Si 1.918 1.920 29.581", "Si 1.920 3.857 30.931", "Si 3.845 7.683 32.292", "Si 5.762 5.770 18.681", "Si 5.763 7.694 20.043", "Si 7.688 3.846 21.404", "Si 7.689 5.770 22.767", "Si 1.915 1.920 24.123", "Si 1.916 3.842 25.487", "Si 3.841 7.699 26.848", "Si 3.843 1.920 28.217", "Si 5.768 5.770 29.559", "Si 5.769 7.682 30.931", "Si 7.694 3.857 32.292", "Si 5.762 1.921 18.682", "Si 5.763 3.846 20.043", "Si 7.688 7.694 21.404", "Si 7.689 1.920 22.763", "Si 1.915 5.770 24.128", "Si 1.916 7.697 25.487", "Si 3.842 3.841 26.848", "Si 3.843 5.770 28.201", "Si 5.768 1.920 29.581", "Si 5.769 3.857 30.931", "Si 7.694 7.683 32.292", "Si 3.846 5.770 33.680", "Si 5.771 1.920 34.978", "Si 5.773 3.821 36.381", "Si 7.698 0.709 37.637", "Si 3.846 1.920 33.625", "Si 5.771 5.770 35.058", "Si 5.773 0.019 36.381", "Si 7.698 3.131 37.637", "Si 7.696 5.770 33.680", "Si 1.921 1.920 34.978", "Si 1.923 3.821 36.381", "Si 3.848 0.709 37.637", "Si 7.696 1.920 33.625", "Si 1.921 5.770 35.058", "Si 1.923 0.019 36.381", "Si 3.848 3.131 37.637", "Co 5.773 3.785 38.724", "Si 7.698 3.821 40.020", "Si 5.776 5.769 39.961", "Co 3.849 1.920 41.366", "Si 5.774 1.919 42.620", "Si 3.850 3.871 42.597", "Co 1.926 7.679 43.889", "Co 5.773 0.054 38.724", "Si 7.698 0.018 40.020", "Si 5.774 1.920 40.096", "Co 3.851 5.769 41.255", "Si 5.775 5.769 42.556", "Si 3.850 7.667 42.597", "Co 1.926 3.858 43.888", "Co 1.924 3.786 38.724", "Si 3.849 3.821 40.020", "Si 1.926 5.769 39.961", "Co 7.699 1.919 41.366", "Si 1.925 1.919 42.620", "Si 7.700 3.871 42.597", "Co 5.775 7.679 43.889", "Co 1.924 0.054 38.724", "Si 3.849 0.018 40.020", "Si 1.925 1.920 40.096", "Co 7.700 5.769 41.256", "Si 1.926 5.769 42.556", "Si 7.700 7.667 42.597", "Co 5.775 3.858 43.888", "Si 3.850 -0.003 45.192", "Si 1.925 1.919 45.200", "Co 7.700 5.769 46.493", "Si 3.850 3.841 45.192", "Si 1.925 5.769 45.202", "Co 7.700 1.919 46.500", "Si 7.700 -0.003 45.192", "Si 5.775 1.919 45.200", "Co 3.850 5.769 46.493", "Si 7.700 3.841 45.192", "Si 5.775 5.769 45.202", "Co 3.850 1.919 46.500", "Si 1.925 5.768 47.794", "Si 7.699 7.688 47.800", "Co 5.775 3.844 49.102", "Si 7.699 3.842 50.396", "Si 5.774 5.768 50.394", "Co 3.849 1.918 51.686", "Si 5.774 1.919 52.980", "Si 3.849 3.843 52.980", "Si 1.925 1.919 47.794", "Si 7.699 3.849 47.800", "Co 5.775 7.693 49.102", "Si 7.699 7.694 50.396", "Si 5.774 1.919 50.393", "Co 3.849 5.768 51.686", "Si 5.774 5.768 52.980", "Si 3.849 7.693 52.980", "Si 5.775 5.768 47.794", "Si 3.850 7.688 47.800", "Co 1.925 3.844 49.102", "Si 3.850 3.842 50.396", "Si 1.924 5.768 50.394", "Co 0.000 1.918 51.686", "Si 1.924 1.919 52.980", "Si 0.000 3.843 52.980", "Si 5.775 1.919 47.795", "Si 3.850 3.849 47.800", "Co 1.925 7.693 49.102", "Si 3.850 7.694 50.396", "Si 1.924 1.919 50.393", "Co 0.000 5.768 51.686", "Si 1.924 5.768 52.980", "Si 0.000 7.693 52.980"], "doped": ["Si 1.599 5.771 7.832", "Si 1.946 7.696 9.117", "Si 3.868 3.847 10.478", "Si 3.834 5.771 11.840", "Si 5.759 1.922 13.202", "Si 5.764 3.847 14.564", "Si 7.689 7.698 15.927", "Si 7.691 1.923 17.291", "Si 1.598 1.921 7.832", "Si 1.947 3.846 9.117", "Si 3.867 7.696 10.478", "Si 3.834 1.922 11.839", "Si 5.759 5.772 13.202", "Si 5.764 7.697 14.565", "Si 7.689 3.847 15.927", "Si 7.691 5.773 17.290", "Si 5.449 5.771 7.832", "Si 5.796 7.695 9.117", "Si 0.019 3.847 10.478", "Si 7.683 5.771 11.840", "Si 1.910 1.922 13.202", "Si 1.914 3.847 14.564", "Si 3.840 7.698 15.927", "Si 3.842 1.923 17.290", "Si 5.449 1.921 7.832", "Si 5.797 3.846 9.117", "Si 0.018 7.696 10.478", "Si 7.683 1.922 11.840", "Si 1.910 5.772 13.202", "Si 1.914 7.697 14.564", "Si 3.840 3.847 15.927", "Si 3.842 5.773 17.289", "H 0.125 5.770 7.629", "H 2.165 5.771 6.459", "H 2.165 1.922 6.459", "H 0.125 1.922 7.630", "H 3.975 5.770 7.629", "H 6.015 5.771 6.459", "H 3.975 1.921 7.629", "H 6.015 1.921 6.459", "Si 1.918 5.773 18.652", "Si 1.920 7.697 20.016", "Si 3.845 3.850 21.380", "Si 3.848 5.774 22.745", "Si 5.774 1.925 24.102", "Si 5.776 3.846 25.468", "Si 7.701 7.704 26.833", "Si 7.705 1.926 28.206", "Si 1.932 5.775 29.543", "Si 1.937 7.684 30.922", "Si 3.856 3.860 32.293", "Si 1.918 1.924 18.654", "Si 1.920 3.849 20.016", "Si 3.846 7.698 21.379", "Si 3.848 1.924 22.740", "Si 5.774 5.775 24.109", "Si 5.776 7.703 25.469", "Si 7.702 3.846 26.832", "Si 7.703 5.775 28.187", "Si 1.933 1.925 29.573", "Si 1.934 3.867 30.921", "Si 3.864 7.690 32.289", "Si 5.767 5.773 18.652", "Si 5.769 7.698 20.016", "Si 7.695 3.850 21.379", "Si 7.697 5.774 22.744", "Si 1.923 1.925 24.102", "Si 1.925 3.847 25.467", "Si 3.851 7.705 26.829", "Si 3.852 1.927 28.200", "Si 5.776 5.776 29.542", "Si 5.779 7.689 30.914", "Si 7.704 3.867 32.275", "Si 5.767 1.924 18.654", "Si 5.769 3.849 20.016", "Si 7.695 7.698 21.378", "Si 7.697 1.925 22.739", "Si 1.923 5.775 24.107", "Si 1.924 7.703 25.468", "Si 3.850 3.846 26.828", "Si 3.853 5.775 28.181", "Si 5.776 1.929 29.567", "Si 5.776 3.866 30.920", "Si 7.705 7.690 32.271", "Si 3.860 5.778 33.686", "Si 5.803 1.926 34.952", "Si 5.779 3.802 36.391", "Si 7.677 0.852 37.659", "Si 3.853 1.923 33.630", "Si 5.794 5.784 35.067", "Si 5.739 0.049 36.404", "Si 7.726 3.106 37.600", "Si 7.707 5.782 33.665", "Si 1.916 1.930 34.972", "Si 1.990 3.834 36.376", "Si 3.858 0.812 37.680", "Si 7.714 1.927 33.599", "Si 1.925 5.798 35.052", "Si 1.957 0.056 36.415", "Si 3.908 3.193 37.662", "Er 7.684 5.811 37.857", "Si 7.753 3.770 40.027", "Si 5.717 5.888 39.991", "Co 3.849 1.926 41.361", "Si 5.762 1.915 42.640", "Si 3.844 3.861 42.625", "Co 1.912 7.673 43.858", "Co 5.778 0.076 38.713", "Si 7.717 0.071 40.067", "Si 5.751 1.882 40.097", "Co 3.868 5.739 41.245", "Si 5.786 5.771 42.564", "Si 3.849 7.666 42.602", "Co 1.912 3.866 43.880", "Co 1.931 3.851 38.674", "Si 3.817 3.800 40.016", "Si 1.987 5.803 39.932", "Co 7.670 1.948 41.354", "Si 1.911 1.923 42.610", "Si 7.686 3.885 42.614", "Co 5.773 7.672 43.891", "Co 1.905 0.090 38.696", "Si 3.818 0.017 40.024", "Si 1.925 1.951 40.057", "Co 7.678 5.751 41.171", "Si 1.908 5.764 42.526", "Si 7.685 7.666 42.595", "Co 5.770 3.866 43.896", "Si 3.837 -0.009 45.186", "Si 1.918 1.917 45.178", "Co 7.697 5.770 46.498", "Si 3.835 3.848 45.191", "Si 1.919 5.773 45.190", "Co 7.698 1.918 46.489", "Si 7.698 -0.009 45.192", "Si 5.770 1.916 45.192", "Co 3.843 5.771 46.498", "Si 7.698 3.847 45.193", "Si 5.770 5.773 45.204", "Co 3.841 1.919 46.487", "Si 1.920 5.771 47.794", "Si 7.698 7.695 47.803", "Co 5.771 3.842 49.094", "Si 7.697 3.842 50.395", "Si 5.773 5.769 50.400", "Co 3.849 1.918 51.686", "Si 5.774 1.919 52.980", "Si 3.850 3.843 52.980", "Si 1.919 1.918 47.791", "Si 7.698 3.844 47.801", "Co 5.772 7.695 49.100", "Si 7.697 7.693 50.394", "Si 5.773 1.920 50.400", "Co 3.849 5.768 51.686", "Si 5.774 5.768 52.980", "Si 3.850 7.693 52.980", "Si 5.771 5.770 47.795", "Si 3.846 7.696 47.801", "Co 1.922 3.843 49.098", "Si 3.847 3.842 50.395", "Si 1.924 5.769 50.402", "Co 0.000 1.918 51.686", "Si 1.924 1.919 52.980", "Si 0.000 3.843 52.980", "Si 5.770 1.916 47.791", "Si 3.844 3.845 47.799", "Co 1.923 7.695 49.101", "Si 3.847 7.694 50.394", "Si 1.924 1.920 50.402", "Co 0.000 5.768 51.686", "Si 1.924 5.768 52.980", "Si 0.000 7.693 52.980"]}, "notes_on_the_results": {"warnings": ["At the interface r²SCAN puts Er 0.23 eV lower as an interstitial, so the main values aren't those of its lowest site.", "Inside CoSi₂, r²SCAN puts Er 0.61 eV lower in place of Si, so the main value from there isn't counted from its lowest site.", "In r²SCAN the segregation energy from CoSi₂ changes by −0.21 eV at the lower density, so the main value isn't a lone dopant's."]}, "run_times": ["r²SCAN relaxation in our DFT code, 29 runs (172 to 344 atoms): 153 to 1,000 s each on 16 vCPUs (AMD EPYC).", "search of the dopant's sites with the learned potential PET-MAD (172 atoms): 388 s on 16 vCPUs (Intel Xeon).", "r²SCAN single point in our DFT code, 19 runs (2 to 344 atoms): 3 to 780 s each on 16 vCPUs (AMD EPYC).", "HSE06 single point in our DFT code, 4 runs (172 to 173 atoms): 2,726 to 3,547 s each on 60 vCPUs (Intel Xeon).", "HSE06 single point in our DFT code (2 atoms): 7 s on 16 vCPUs (AMD EPYC).", "HSE06 single point in our DFT code (3 atoms): 41 s on 16 vCPUs (AMD EPYC).", "r²SCAN band edges of a bulk crystal in our DFT code, 2 runs (2 atoms): 5 s each on 16 vCPUs (AMD EPYC).", "run in our DFT code that needed a larger machine (172 atoms): 458 s on 32 vCPUs (AMD EPYC).", "HSE06 single point in our DFT code (172 atoms): 622 s on 60 vCPUs (Intel Xeon).", "HSE06 band edges of a bulk crystal in our DFT code (2 atoms): 7 s on 16 vCPUs (AMD EPYC).", "HSE06 single point in our DFT code (172 atoms): 307 s on 32 vCPUs (AMD EPYC)."]}